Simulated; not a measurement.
{"formula": "ZnAlAsSe", "space_group": "R3m", "property": "self-trapping of a carrier as a small polaron", "of": {"carrier": "hole"}, "method": {"name": "r²SCAN supercell at one k-point, searched from several distortions in PBEsol, with the carrier's self-interaction avoided by taking its energy from an orbital of the distorted, neutral cell and its forces from a run with a twentieth of it", "program": "VASP 6.6.1, with our DFT code for the permittivities", "known_error": "In 34 cases in oxides and halides, of which only three were free holes, it agreed with measurement on whether a carrier traps itself."}, "notes": ["A starting distortion around a single atom was calculated for As and Se, and for no other element.", "The remaining notes are on the crystal's structure and ground state.", "The gap in r²SCAN is typically 20 to 30% too narrow, by our tests."], "values": {"trapping_energy_eV": 0.0}, "structure": {"cell": {"a": 4.011, "c": 19.629}, "sites": [["Zn", "3a", 0, 0, 0], ["Al", "3a", 0, 0, 0.496], ["As", "3a", 0, 0, 0.1234], ["Se", "3a", 0, 0, 0.6205]], "relaxed_in": "r²SCAN", "starting_structure": "a calculated one, made by putting other elements into a structure from the Materials Project or the Crystallography Open Database and relaxing it with the learned potential PET-OMat"}, "ground_state": {"method": "r²SCAN", "program": "our DFT code", "energy_above_hull_meV_per_atom": 1, "magnetic_order": "none"}, "notes_on_the_results": {"notes": ["The supercell has 48 atoms, and its images lie 10.6 Å apart. In that cell, at one mean-value k-point, away from Γ, VASP relaxed three starting distortions with PBEsol, in which none bound the hole, and then the likeliest of them with r²SCAN. In r²SCAN, at that k-point, the undistorted cell's highest filled orbital is 48% on As, 36% on Se and 12% on Zn, counting only what lies within spheres about the atoms.", "No self-trapped hole was found. From the likeliest starting structure it spread too far to count as localised in both functionals, even when the forces that it exerts on the atoms were artificially increased. So the trapping energy is given as 0. A large polaron, wider than the cell, isn't ruled out."]}, "run_times": {"this_property": ["Our DFT code, r²SCAN single point (4 atoms, 108 k-points): 3 s on 4 vCPUs (AMD EPYC 9R45).", "Our DFT code, r²SCAN DFPT Γ-point phonons, permittivity and Born charges with their ground state (4 atoms, 196 k-points, further k-points of its own for the field's response): 57 s on 4 vCPUs (Intel Xeon 6975P-C).", "pydefect, finite-size charge corrections: 2 s on 4 vCPUs (AMD EPYC)."]}}